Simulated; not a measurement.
{"material": "Al on InGaAs₂(001)", "family": "semiconductors under one contact", "design": {"semiconductor": "InGaAs2", "face": "(001)", "contact": "Al"}, "name": "Al on InGaAs₂(001)", "semiconductor": "InGaAs2", "semiconductor_face": "(001)", "contact": "Al", "contact_structure": "fcc", "contact_space_group": "Fm-3m", "spin": "none, so any magnetic order is left out", "terminating_element": null, "segregated_element": null, "method": "Periodic cells of alternating semiconductor and contact, each with two interfaces and its own orientation of the contact, which takes the strain. The learned potential PET-MAD chose each cell's endings and arrangement. Our DFT code then relaxed all but the semiconductor's middle in r²SCAN (PAW, 480 eV). A barrier joins r²SCAN's Fermi level to the bulk's HSE06 band edges through the electrostatic potential in that middle, with spin–orbit coupling in the valence edge. It and the interface energy are means of the cell's two interfaces. The interface energy is against the bulk semiconductor and the strained contact, whose strain energy is the learned potential's, at the chemical potentials given, which are in the middle of any range that is left free, and against the pure element for any added atoms. That with no reservoir has each cell at the potentials that favour it least, of those that the two crystals allow with the difference between the two mixed elements held as given. A relaxation has settled once its forces are under 0.12 eV/Å and the next step promises under 0.03 eV, or once they are under 0.35 eV/Å and two steps have gained under 0.03 eV.", "check_against_measurements": {"summary": "The calculated electron barriers were compared with 84 published values, for cleanly laid metals and a few silicides on 16 semiconductors, and their difference between two semiconductors under one contact was 0.42 eV off (root mean square), or 0.38 eV without two partly finished cases. Diamond, SiC, GaN and ZnO were then set aside, as their barriers had been 0.6 to 1.2 eV off in separate checks of changing the contact, and on the other eleven it was 0.30 eV off, against 0.58 eV for predicting none, with barriers that were 0.16 eV too low on average, and nearly 0.4 eV on ZnS, ZnTe and CdTe. The difference between two contacts on one III–V crystal was worse than predicting none, and so was that between two nitrides or other such compounds on Si or Ge. On Ge, counting a later comparison, six of the seven contacts that were calculated under 0.35 eV measure 0.49 to 0.60. The ordered alloys, InAs, GaSb, AlSb, AlP, BP, BAs, BeTe, CdSe, the polar faces of CdS, compound contacts on any of these but Si and Ge, hole barriers, interface energies and the effect of changing the face are unchecked.", "properties": {"electron barrier": {"bar": "missed, with an error in a change of 0.42 eV, against a bar of 0.40 and 1.50 for predicting no change, once two partly finished cases are counted", "least_change_taken_as_resolved": "0.45 eV"}}, "failed": {"a barrier's change between two contacts on one III–V crystal": "an error in a change of 0.22 eV, against a bar of 0.40 and 0.17 for predicting no change", "a barrier's change between two nitrides or other such compounds on Si or Ge": "an error in a change of 0.36 eV, against a bar of 0.40 and 0.26 for predicting no change"}}, "notes": ["arsenic's chemical potential is against its layers as r²SCAN relaxed them, which lie much further apart than in grey arsenic", "every interface is clean and at 0 K; the search lets the outer 3 to 4 Å of each crystal mix, which for a reactive metal can take up most or all of the contact, as that may be only 11 Å thick", "the search is short and can miss the lowest arrangement, and the barriers have no image lowering or band bending", "the k-mesh is shifted to leave out the zone's centre, so states at a band's very edge aren't sampled; a negative barrier means that the Fermi level lies in the band, and its size is rough", "VASP supplied the band edges' small steps from the k-mesh to the true extrema, and the spin–orbit shift", "the two mixed elements' chemical potentials differ as the energies of formation of InAs and GaAs do, or as nearly as the contact allows", "InGaAs₂ is an ordered crystal, which stands for the alloy with equal parts"], "caution": "Some of these results are doubtful; see the notes after them.", "electron_barrier_eV": -0.13, "hole_barrier_eV": 0.65, "hse06_band_gap_eV": 0.52, "interface_energy_J_per_m2": 0.6, "interface_energy_with_no_reservoir_J_per_m2": 0.79, "values_are": "means over the cells", "cells_without_a_result": 0, "barrier_standard_error_eV": 0.07, "barrier_standard_error_is": "from the 0.14 eV by which such a contact's cells usually scatter", "chemical_potentials_against_the_elements_eV": {"In": -0.36, "Ga": -0.49, "As": -0.36, "Al": 0.0}, "cells": [{"contact_face": "(100)", "contact_strains_percent": [-1.9, -1.9], "area_angstrom2": 69.0, "formula": "Al55As36Ga16In16", "electron_barrier_eV": -0.19, "hole_barrier_eV": 0.71, "interface_energy_J_per_m2": 0.62, "rough_electron_barriers_at_the_semiconductors_upper_and_lower_faces_from_the_field_in_its_middle_eV": [-0.03, -0.35], "k_mesh": [4, 4, 1], "largest_force_eV_per_angstrom": 0.057, "relaxation_settled": true, "thickest_mixed_layer_angstrom": 0.0, "contact_atoms": 55, "contact_atoms_over_3.6_angstrom_from_the_semiconductors": 45, "structure_from_the_learned_potential": {"lattice_angstrom": [[8.308, 0.0, 0.0], [0.0, 8.308, 0.0], [4.14, 2.738, 39.065]], "species": ["Al", "Al", "Al", "Al", "Al", "Al", "Al", "Al", "Al", "Al", "Al", "Al", "Al", "Al", "Al", "As", "As", "As", "As", "In", "In", "In", "In", "As", "As", "As", "As", "Ga", "Ga", "Ga", "Ga", "As", "As", "As", "As", "In", "In", "In", "In", "As", "As", "As", "As", "Ga", "Ga", "Ga", "Ga", "As", "As", "As", "As", "In", "In", "In", "In", "As", "As", "As", "As", "Ga", "Ga", "Ga", "Ga", "As", "As", "As", "As", "In", "In", "In", "In", "As", "As", "As", "As", "Ga", "Ga", "Ga", "Ga", "As", "As", "As", "As", "Al", "Al", "Al", "Al", "Al", "Al", "Al", "Al", "Al", "Al", "Al", "Al", "Al", "Al", "Al", "Al", "Al", "Al", "Al", "Al", "Al", "Al", "Al", "Al", "Al", "Al", "Al", "Al", "Al", "Al", "Al", "Al", "Al", "Al", "Al", "Al", "Al", "Al", "Al", "Al"], "cartesian_positions_angstrom": [[8.313, 3.507, -15.602], [8.314, 0.666, -15.602], [2.728, 6.241, -15.529], [8.314, 6.241, -15.512], [5.588, 6.242, -15.526], [5.532, 3.482, -15.474], [2.788, 3.481, -15.474], [5.535, 0.696, -15.475], [2.787, 0.696, -15.472], [6.98, 2.089, -13.59], [1.334, 2.088, -13.592], [4.16, 4.873, -13.452], [4.163, 7.616, -13.452], [8.31, 4.84, -13.207], [8.312, 7.647, -13.207], [2.136, 8.31, -12.004], [6.181, 8.312, -12.0], [2.134, 4.166, -12.008], [6.181, 4.168, -12.003], [2.087, 2.086, -10.276], [6.23, 2.087, -10.271], [2.086, 6.238, -10.251], [6.23, 6.24, -10.249], [8.314, 2.083, -8.69], [4.157, 2.083, -8.675], [8.313, 6.236, -8.667], [4.157, 6.237, -8.651], [0.004, 0.005, -7.291], [8.312, 4.16, -7.291], [4.158, 0.006, -7.282], [4.158, 4.16, -7.281], [6.237, 8.312, -5.935], [6.237, 4.151, -5.935], [2.079, 0.004, -5.935], [2.079, 4.151, -5.935], [6.231, 6.231, -4.323], [6.231, 2.077, -4.323], [2.077, 6.231, -4.323], [2.077, 2.077, -4.323], [0.0, 6.231, -2.726], [8.308, 2.077, -2.726], [4.154, 6.231, -2.726], [4.154, 2.077, -2.726], [0.0, 0.0, -1.363], [8.308, 4.154, -1.363], [4.154, 0.0, -1.363], [4.154, 4.154, -1.363], [6.231, 8.308, 0.0], [6.231, 4.154, 0.0], [2.077, 0.0, 0.0], [2.077, 4.154, 0.0], [6.231, 6.231, 1.597], [6.231, 2.077, 1.597], [2.077, 6.231, 1.597], [2.077, 2.077, 1.597], [0.0, 6.231, 3.195], [8.308, 2.077, 3.195], [4.154, 6.231, 3.195], [4.154, 2.077, 3.195], [0.0, 0.0, 4.557], [8.308, 4.154, 4.557], [4.154, 0.0, 4.557], [4.154, 4.154, 4.557], [6.243, 8.298, 5.926], [6.243, 4.153, 5.927], [2.065, -0.01, 5.926], [2.065, 4.154, 5.927], [6.254, 2.071, 7.509], [2.047, 2.071, 7.509], [6.248, 6.225, 7.529], [2.053, 6.226, 7.53], [4.152, 2.068, 9.055], [4.151, 6.224, 9.094], [8.305, 2.066, 9.17], [8.305, 6.221, 9.192], [4.152, 4.124, 10.412], [4.151, 0.012, 10.414], [8.304, -0.001, 10.56], [8.304, 4.132, 10.557], [6.165, 4.103, 11.899], [2.137, 4.104, 11.897], [2.136, 0.014, 11.901], [6.165, 0.014, 11.901], [2.708, 6.211, 13.101], [5.589, 6.211, 13.101], [2.712, 2.059, 13.291], [5.581, 2.058, 13.292], [1.354, 0.675, 15.323], [6.927, 0.669, 15.319], [6.931, 3.42, 15.322], [1.355, 3.425, 15.32], [4.142, 3.462, 15.367], [4.139, 0.646, 15.368], [4.141, 6.209, 15.364], [1.355, 6.203, 15.415], [6.926, 6.195, 15.417], [2.749, 7.597, 17.392], [2.748, 4.823, 17.393], [2.75, 2.058, 17.387], [8.296, 7.599, 17.418], [8.297, 4.812, 17.43], [8.296, 2.052, 17.369], [5.536, 7.594, 17.392], [5.536, 4.82, 17.394], [5.533, 2.056, 17.386], [1.368, 6.208, 19.462], [1.371, 3.438, 19.459], [1.371, 0.673, 19.443], [6.92, 6.208, 19.462], [6.917, 3.437, 19.459], [6.921, 0.673, 19.44], [4.143, 6.206, 19.423], [4.143, 3.432, 19.449], [4.146, 0.674, 19.46], [8.299, 4.826, 21.597], [8.3, 2.056, 21.508], [8.298, 7.597, 21.505], [5.548, 4.825, 21.48], [5.536, 2.052, 21.492], [5.533, 7.597, 21.493], [2.742, 4.826, 21.481], [2.757, 2.052, 21.493], [2.756, 7.599, 21.494]]}, "structure_relaxed_in_r2scan": {"lattice_angstrom": [[8.308, 0.0, 0.0], [0.0, 8.308, 0.0], [4.137, 2.677, 38.978]], "species": ["Al", "Al", "Al", "Al", "Al", "Al", "Al", "Al", "Al", "Al", "Al", "Al", "Al", "Al", "Al", "As", "As", "As", "As", "In", "In", "In", "In", "As", "As", "As", "As", "Ga", "Ga", "Ga", "Ga", "As", "As", "As", "As", "In", "In", "In", "In", "As", "As", "As", "As", "Ga", "Ga", "Ga", "Ga", "As", "As", "As", "As", "In", "In", "In", "In", "As", "As", "As", "As", "Ga", "Ga", "Ga", "Ga", "As", "As", "As", "As", "In", "In", "In", "In", "As", "As", "As", "As", "Ga", "Ga", "Ga", "Ga", "As", "As", "As", "As", "Al", "Al", "Al", "Al", "Al", "Al", "Al", "Al", "Al", "Al", "Al", "Al", "Al", "Al", "Al", "Al", "Al", "Al", "Al", "Al", "Al", "Al", "Al", "Al", "Al", "Al", "Al", "Al", "Al", "Al", "Al", "Al", "Al", "Al", "Al", "Al", "Al", "Al", "Al", "Al"], "cartesian_positions_angstrom": [[8.312, 3.554, -15.599], [8.313, 0.67, -15.611], [2.723, 6.259, -15.509], [8.313, 6.261, -15.497], [5.594, 6.259, -15.509], [5.532, 3.509, -15.502], [2.785, 3.51, -15.503], [5.534, 0.704, -15.494], [2.784, 0.704, -15.493], [6.975, 2.097, -13.645], [1.342, 2.097, -13.645], [4.158, 4.85, -13.487], [4.159, 7.626, -13.482], [8.311, 4.846, -13.2], [8.312, 7.681, -13.197], [2.149, 8.282, -11.983], [6.167, 8.282, -11.982], [2.139, 4.17, -11.995], [6.176, 4.17, -11.995], [2.092, 2.075, -10.288], [6.222, 2.076, -10.287], [2.082, 6.228, -10.248], [6.231, 6.228, -10.248], [8.311, 2.071, -8.688], [4.157, 2.075, -8.665], [8.311, 6.225, -8.651], [4.156, 6.222, -8.642], [0.002, 0.003, -7.299], [8.311, 4.142, -7.3], [4.156, -0.001, -7.292], [4.156, 4.147, -7.287], [6.234, 8.311, -5.928], [6.236, 4.15, -5.927], [2.078, 0.002, -5.928], [2.076, 4.15, -5.927], [6.231, 6.231, -4.323], [6.231, 2.077, -4.323], [2.077, 6.231, -4.323], [2.077, 2.077, -4.323], [0.0, 6.231, -2.726], [8.308, 2.077, -2.726], [4.154, 6.231, -2.726], [4.154, 2.077, -2.726], [0.0, 0.0, -1.363], [8.308, 4.154, -1.363], [4.154, 0.0, -1.363], [4.154, 4.154, -1.363], [6.231, 8.308, 0.0], [6.231, 4.154, 0.0], [2.077, 0.0, 0.0], [2.077, 4.154, 0.0], [6.231, 6.231, 1.597], [6.231, 2.077, 1.597], [2.077, 6.231, 1.597], [2.077, 2.077, 1.597], [0.0, 6.231, 3.195], [8.308, 2.077, 3.195], [4.154, 6.231, 3.195], [4.154, 2.077, 3.195], [0.0, 0.0, 4.557], [8.308, 4.154, 4.557], [4.154, 0.0, 4.557], [4.154, 4.154, 4.557], [6.242, 8.3, 5.925], [6.242, 4.159, 5.922], [2.065, -0.008, 5.925], [2.066, 4.159, 5.922], [6.259, 2.077, 7.518], [2.043, 2.077, 7.519], [6.254, 6.228, 7.543], [2.047, 6.228, 7.544], [4.151, 2.078, 9.046], [4.151, 6.23, 9.087], [8.304, 2.078, 9.17], [8.304, 6.226, 9.199], [4.149, 4.134, 10.424], [4.149, 0.023, 10.421], [8.303, 0.013, 10.571], [8.303, 4.139, 10.581], [6.15, 4.117, 11.91], [2.147, 4.117, 11.909], [2.141, 0.047, 11.899], [6.156, 0.046, 11.9], [2.692, 6.244, 13.128], [5.6, 6.243, 13.129], [2.676, 2.077, 13.36], [5.613, 2.076, 13.36], [1.353, 0.671, 15.393], [6.93, 0.672, 15.394], [6.938, 3.423, 15.421], [1.347, 3.422, 15.421], [4.143, 3.469, 15.402], [4.143, 0.644, 15.384], [4.143, 6.211, 15.389], [1.362, 6.189, 15.454], [6.922, 6.19, 15.457], [2.748, 7.583, 17.459], [2.754, 4.811, 17.468], [2.757, 2.04, 17.453], [8.296, 7.588, 17.46], [8.296, 4.799, 17.502], [8.296, 2.05, 17.431], [5.536, 7.583, 17.46], [5.53, 4.812, 17.469], [5.528, 2.041, 17.454], [1.363, 6.2, 19.458], [1.369, 3.42, 19.448], [1.362, 0.658, 19.413], [6.922, 6.199, 19.459], [6.915, 3.42, 19.448], [6.921, 0.658, 19.413], [4.142, 6.194, 19.415], [4.142, 3.425, 19.413], [4.141, 0.664, 19.424], [8.296, 4.806, 21.482], [8.296, 2.024, 21.418], [8.296, 7.589, 21.41], [5.545, 4.799, 21.395], [5.533, 2.016, 21.404], [5.534, 7.593, 21.388], [2.739, 4.798, 21.394], [2.751, 2.016, 21.404], [2.75, 7.593, 21.388]]}}, {"contact_face": "(110)", "contact_strains_percent": [4.0, -1.9], "area_angstrom2": 69.0, "formula": "Al51As36Ga16In16", "electron_barrier_eV": -0.14, "hole_barrier_eV": 0.66, "interface_energy_J_per_m2": 0.57, "rough_electron_barriers_at_the_semiconductors_upper_and_lower_faces_from_the_field_in_its_middle_eV": [-0.05, -0.23], "k_mesh": [4, 4, 1], "largest_force_eV_per_angstrom": 0.085, "relaxation_settled": true, "thickest_mixed_layer_angstrom": 0.0, "contact_atoms": 51, "contact_atoms_over_3.6_angstrom_from_the_semiconductors": 42, "structure_from_the_learned_potential": {"lattice_angstrom": [[8.308, 0.0, 0.0], [0.0, 8.308, 0.0], [0.005, -1.453, 38.569]], "species": ["Al", "Al", "Al", "Al", "Al", "Al", "Al", "Al", "Al", "Al", "Al", "Al", "Al", "Al", "Al", "Al", "Al", "As", "As", "As", "As", "In", "In", "In", "In", "As", "As", "As", "As", "Ga", "Ga", "Ga", "Ga", "As", "As", "As", "As", "In", "In", "In", "In", "As", "As", "As", "As", "Ga", "Ga", "Ga", "Ga", "As", "As", "As", "As", "In", "In", "In", "In", "As", "As", "As", "As", "Ga", "Ga", "Ga", "Ga", "As", "As", "As", "As", "In", "In", "In", "In", "As", "As", "As", "As", "Ga", "Ga", "Ga", "Ga", "As", "As", "As", "As", "Al", "Al", "Al", "Al", "Al", "Al", "Al", "Al", "Al", "Al", "Al", "Al", "Al", "Al", "Al", "Al", "Al", "Al", "Al", "Al", "Al", "Al", "Al", "Al", "Al", "Al", "Al", "Al", "Al", "Al", "Al", "Al", "Al", "Al"], "cartesian_positions_angstrom": [[6.23, 2.089, -16.748], [6.23, 7.615, -16.741], [6.23, 4.867, -16.738], [2.076, 4.867, -16.731], [2.076, 7.613, -16.733], [2.076, 2.087, -16.64], [4.159, 6.243, -15.445], [8.299, 6.242, -15.446], [4.167, 3.451, -15.431], [8.292, 3.451, -15.434], [4.169, 0.73, -15.425], [8.292, 0.728, -15.425], [6.233, 2.094, -13.925], [4.134, 4.819, -13.164], [0.029, 7.662, -13.163], [0.03, 4.816, -13.165], [4.136, 7.665, -13.164], [6.235, 4.164, -11.976], [6.236, 0.007, -11.973], [2.082, 8.234, -11.906], [2.081, 4.245, -11.908], [2.08, 2.087, -10.374], [2.081, 6.239, -10.179], [6.234, 6.24, -10.204], [6.234, 2.087, -10.247], [4.124, 2.083, -8.712], [0.037, 2.084, -8.713], [0.004, 6.237, -8.622], [4.157, 6.236, -8.622], [0.003, 0.019, -7.286], [8.31, 4.147, -7.286], [4.158, 0.019, -7.286], [4.158, 4.146, -7.285], [6.235, 8.32, -5.932], [6.235, 4.143, -5.932], [2.081, 0.008, -5.932], [2.08, 4.147, -5.932], [6.231, 6.231, -4.323], [6.231, 2.077, -4.323], [2.077, 6.231, -4.323], [2.077, 2.077, -4.323], [0.0, 6.231, -2.726], [8.308, 2.077, -2.726], [4.154, 6.231, -2.726], [4.154, 2.077, -2.726], [0.0, 0.0, -1.363], [8.308, 4.154, -1.363], [4.154, 0.0, -1.363], [4.154, 4.154, -1.363], [6.231, 8.308, 0.0], [6.231, 4.154, 0.0], [2.077, 0.0, 0.0], [2.077, 4.154, 0.0], [6.231, 6.231, 1.597], [6.231, 2.077, 1.597], [2.077, 6.231, 1.597], [2.077, 2.077, 1.597], [0.0, 6.231, 3.195], [8.308, 2.077, 3.195], [4.154, 6.231, 3.195], [4.154, 2.077, 3.195], [0.0, 0.0, 4.557], [8.308, 4.154, 4.557], [4.154, 0.0, 4.557], [4.154, 4.154, 4.557], [6.232, 8.311, 5.93], [6.232, 4.143, 5.929], [2.077, 0.003, 5.929], [2.077, 4.143, 5.929], [2.074, 6.228, 7.504], [6.228, 6.227, 7.504], [6.228, 2.073, 7.535], [2.073, 2.073, 7.535], [4.151, 6.226, 9.109], [8.306, 6.226, 9.109], [4.151, 2.071, 9.153], [8.306, 2.071, 9.153], [4.151, 8.279, 10.489], [8.304, 8.279, 10.489], [8.306, 4.171, 10.486], [4.152, 4.172, 10.486], [2.074, 8.263, 11.899], [6.228, 8.266, 11.902], [2.076, 4.17, 11.9], [6.23, 4.175, 11.9], [6.228, 2.069, 13.25], [2.074, 2.062, 13.25], [2.072, 6.214, 13.38], [6.226, 6.217, 13.381], [8.305, 7.533, 14.844], [4.145, 7.533, 14.843], [4.144, 4.801, 14.833], [8.298, 4.801, 14.832], [4.147, 2.009, 14.869], [8.302, 2.01, 14.869], [6.225, 3.408, 16.14], [2.07, 3.408, 16.138], [6.226, 0.618, 16.153], [2.072, 0.617, 16.172], [6.226, 6.17, 16.176], [2.072, 6.169, 16.177], [4.149, 2.014, 17.588], [8.307, 2.014, 17.588], [4.15, 4.792, 17.602], [8.307, 4.792, 17.601], [4.149, 7.55, 17.619], [8.307, 7.55, 17.619], [2.076, 3.388, 18.981], [6.23, 3.394, 18.986], [2.076, 6.18, 18.998], [6.23, 6.175, 19.003], [2.077, 0.636, 19.055], [6.231, 0.636, 18.997], [8.316, 4.78, 20.347], [4.147, 4.78, 20.348], [8.307, 7.557, 20.402], [4.16, 7.555, 20.401], [8.306, 2.022, 20.387], [4.16, 2.02, 20.388]]}, "structure_relaxed_in_r2scan": {"lattice_angstrom": [[8.308, 0.0, 0.0], [0.0, 8.308, 0.0], [-0.002, -1.46, 38.637]], "species": ["Al", "Al", "Al", "Al", "Al", "Al", "Al", "Al", "Al", "Al", "Al", "Al", "Al", "Al", "Al", "Al", "Al", "As", "As", "As", "As", "In", "In", "In", "In", "As", "As", "As", "As", "Ga", "Ga", "Ga", "Ga", "As", "As", "As", "As", "In", "In", "In", "In", "As", "As", "As", "As", "Ga", "Ga", "Ga", "Ga", "As", "As", "As", "As", "In", "In", "In", "In", "As", "As", "As", "As", "Ga", "Ga", "Ga", "Ga", "As", "As", "As", "As", "In", "In", "In", "In", "As", "As", "As", "As", "Ga", "Ga", "Ga", "Ga", "As", "As", "As", "As", "Al", "Al", "Al", "Al", "Al", "Al", "Al", "Al", "Al", "Al", "Al", "Al", "Al", "Al", "Al", "Al", "Al", "Al", "Al", "Al", "Al", "Al", "Al", "Al", "Al", "Al", "Al", "Al", "Al", "Al", "Al", "Al", "Al", "Al"], "cartesian_positions_angstrom": [[6.231, 2.113, -16.918], [6.232, 7.617, -16.816], [6.232, 4.884, -16.823], [2.077, 4.872, -16.826], [2.077, 7.62, -16.8], [2.077, 2.093, -16.719], [4.154, 6.271, -15.455], [8.308, 6.27, -15.455], [4.174, 3.488, -15.491], [8.287, 3.487, -15.491], [4.221, 0.723, -15.437], [8.243, 0.723, -15.438], [6.23, 2.24, -14.161], [4.169, 4.814, -13.163], [-0.016, 7.684, -13.153], [-0.01, 4.814, -13.164], [4.177, 7.685, -13.152], [6.234, 4.206, -11.869], [6.235, -0.119, -11.839], [2.079, 8.252, -11.923], [2.079, 4.225, -11.931], [2.079, 2.083, -10.369], [2.079, 6.235, -10.216], [6.234, 6.208, -10.106], [6.234, 2.051, -10.282], [4.132, 2.077, -8.701], [0.027, 2.077, -8.7], [0.03, 6.222, -8.587], [4.129, 6.223, -8.588], [0.01, 0.018, -7.286], [8.32, 4.13, -7.279], [4.148, 0.018, -7.286], [4.147, 4.131, -7.28], [6.233, 8.318, -5.927], [6.233, 4.143, -5.924], [2.079, 0.009, -5.913], [2.079, 4.141, -5.909], [6.231, 6.231, -4.323], [6.231, 2.077, -4.323], [2.077, 6.231, -4.323], [2.077, 2.077, -4.323], [0.0, 6.231, -2.726], [8.308, 2.077, -2.726], [4.154, 6.231, -2.726], [4.154, 2.077, -2.726], [0.0, 0.0, -1.363], [8.308, 4.154, -1.363], [4.154, 0.0, -1.363], [4.154, 4.154, -1.363], [6.231, 8.308, 0.0], [6.231, 4.154, 0.0], [2.077, 0.0, 0.0], [2.077, 4.154, 0.0], [6.231, 6.231, 1.597], [6.231, 2.077, 1.597], [2.077, 6.231, 1.597], [2.077, 2.077, 1.597], [0.0, 6.231, 3.195], [8.308, 2.077, 3.195], [4.154, 6.231, 3.195], [4.154, 2.077, 3.195], [0.0, 0.0, 4.557], [8.308, 4.154, 4.557], [4.154, 0.0, 4.557], [4.154, 4.154, 4.557], [6.231, 8.309, 5.922], [6.231, 4.142, 5.919], [2.077, 0.004, 5.924], [2.077, 4.145, 5.919], [2.075, 6.224, 7.512], [6.23, 6.222, 7.511], [6.229, 2.072, 7.537], [2.075, 2.077, 7.539], [4.153, 6.216, 9.1], [8.306, 6.216, 9.1], [4.153, 2.071, 9.138], [8.306, 2.071, 9.138], [4.151, 8.279, 10.479], [8.308, 8.279, 10.48], [8.303, 4.162, 10.496], [4.156, 4.162, 10.496], [2.075, 8.24, 11.873], [6.229, 8.271, 11.867], [2.075, 4.16, 11.89], [6.229, 4.19, 11.908], [6.229, 2.059, 13.238], [2.074, 2.034, 13.231], [2.074, 6.198, 13.393], [6.228, 6.251, 13.4], [8.31, 7.556, 14.83], [4.145, 7.557, 14.83], [4.136, 4.802, 14.848], [8.322, 4.801, 14.848], [4.145, 2.025, 14.873], [8.312, 2.024, 14.873], [6.228, 3.432, 16.187], [2.074, 3.435, 16.178], [6.228, 0.613, 16.144], [2.074, 0.602, 16.184], [6.228, 6.184, 16.217], [2.074, 6.181, 16.211], [4.153, 2.022, 17.601], [8.304, 2.022, 17.601], [4.145, 4.801, 17.633], [8.313, 4.802, 17.634], [4.154, 7.546, 17.62], [8.303, 7.546, 17.62], [2.075, 3.404, 18.996], [6.229, 3.4, 19.01], [2.075, 6.175, 19.008], [6.229, 6.182, 19.018], [2.075, 0.637, 19.031], [6.229, 0.635, 18.989], [8.306, 4.786, 20.381], [4.154, 4.786, 20.381], [8.297, 7.552, 20.41], [4.162, 7.552, 20.411], [8.301, 2.028, 20.384], [4.158, 2.03, 20.384]]}}, {"contact_face": "(111)", "contact_strains_percent": [4.0, 0.1], "area_angstrom2": 86.3, "formula": "Al60As47Ga20In20", "electron_barrier_eV": -0.14, "hole_barrier_eV": 0.66, "interface_energy_J_per_m2": 0.59, "rough_electron_barriers_at_the_semiconductors_upper_and_lower_faces_from_the_field_in_its_middle_eV": [-0.03, -0.26], "k_mesh": [6, 2, 1], "largest_force_eV_per_angstrom": 0.067, "relaxation_settled": true, "thickest_mixed_layer_angstrom": 0.9, "contact_atoms": 60, "contact_atoms_over_3.6_angstrom_from_the_semiconductors": 40, "structure_from_the_learned_potential": {"lattice_angstrom": [[4.154, 4.154, 0.0], [-12.462, 8.308, 0.0], [-0.324, 0.337, 38.221]], "species": ["Al", "Al", "Al", "Al", "Al", "Al", "Al", "Al", "Al", "Al", "Al", "Al", "As", "Al", "Al", "Al", "Al", "Al", "Al", "Al", "As", "As", "As", "As", "As", "In", "In", "In", "In", "In", "As", "As", "As", "As", "As", "Ga", "Ga", "Ga", "Ga", "Ga", "As", "As", "As", "As", "As", "In", "In", "In", "In", "In", "As", "As", "As", "As", "As", "Ga", "Ga", "Ga", "Ga", "Ga", "As", "As", "As", "As", "As", "In", "In", "In", "In", "In", "As", "As", "As", "As", "As", "Ga", "Ga", "Ga", "Ga", "Ga", "As", "As", "As", "As", "As", "In", "In", "In", "In", "In", "As", "As", "As", "As", "As", "Ga", "Ga", "Ga", "Ga", "Ga", "As", "As", "As", "As", "As", "Al", "Al", "Al", "Al", "Al", "As", "Al", "Al", "Al", "Al", "Al", "Al", "Al", "Al", "Al", "Al", "Al", "Al", "Al", "Al", "Al", "Al", "Al", "Al", "Al", "Al", "Al", "Al", "Al", "Al", "Al", "Al", "Al", "Al", "Al", "Al", "Al", "Al", "Al", "Al", "Al", "Al"], "cartesian_positions_angstrom": [[0.424, 3.288, -15.95], [-5.828, 7.314, -15.825], [2.28, 5.295, -15.806], [-11.26, 8.745, -15.799], [-6.577, 10.11, -15.745], [-2.549, 3.856, -15.794], [-8.584, 8.006, -15.726], [-5.294, 4.476, -15.761], [-3.856, 9.331, -15.748], [-3.095, 6.584, -15.732], [-9.263, 10.841, -15.692], [-0.394, 5.9, -15.552], [-0.197, 1.703, -14.078], [-9.363, 6.377, -13.53], [-6.716, 6.255, -13.557], [-3.991, 4.974, -13.446], [-4.065, 7.742, -13.427], [-8.196, 9.142, -13.367], [-0.009, 4.232, -13.352], [-8.36, 11.82, -13.081], [-6.077, 4.227, -12.056], [-6.142, 8.366, -11.984], [-2.077, 4.248, -11.988], [-10.306, 8.202, -11.936], [2.0, 4.098, -11.866], [-2.1, 2.118, -10.36], [-2.033, 6.272, -10.298], [-6.224, 6.218, -10.248], [2.0, 2.037, -10.244], [-6.185, 10.387, -10.146], [-4.116, 6.267, -8.695], [-8.345, 10.364, -8.677], [0.027, 6.266, -8.694], [-0.072, 2.061, -8.679], [-8.258, 6.23, -8.605], [-8.306, 8.325, -7.256], [-4.129, 4.172, -7.306], [-4.126, 8.299, -7.26], [-0.034, -0.005, -7.293], [-0.004, 4.164, -7.318], [-10.405, 8.306, -5.939], [-6.199, 4.155, -5.932], [-6.217, 8.31, -5.926], [2.058, 4.149, -5.936], [-2.066, 4.16, -5.941], [-6.231, 10.385, -4.323], [-2.077, 6.231, -4.323], [-6.231, 6.231, -4.323], [-10.385, 10.385, -4.323], [-2.077, 2.077, -4.323], [-8.308, 6.231, -2.726], [0.0, 6.231, -2.726], [-4.154, 6.231, -2.726], [-8.308, 10.385, -2.726], [0.0, 2.077, -2.726], [-8.308, 8.308, -1.363], [-4.154, 4.154, -1.363], [-4.154, 8.308, -1.363], [0.0, 0.0, -1.363], [0.0, 4.154, -1.363], [-10.385, 8.308, 0.0], [-6.231, 4.154, 0.0], [-6.231, 8.308, 0.0], [2.077, 4.154, 0.0], [-2.077, 4.154, 0.0], [-6.231, 10.385, 1.597], [-2.077, 6.231, 1.597], [-6.231, 6.231, 1.597], [-10.385, 10.385, 1.597], [-2.077, 2.077, 1.597], [-8.308, 6.231, 3.195], [0.0, 6.231, 3.195], [-4.154, 6.231, 3.195], [-8.308, 10.385, 3.195], [0.0, 2.077, 3.195], [-8.308, 8.308, 4.557], [-4.154, 4.154, 4.557], [-4.154, 8.308, 4.557], [0.0, 0.0, 4.557], [0.0, 4.154, 4.557], [-10.377, 8.306, 5.934], [-6.234, 4.147, 5.921], [-6.233, 8.311, 5.934], [2.077, 4.148, 5.926], [-2.076, 4.136, 5.932], [-2.084, 6.222, 7.506], [-6.27, 6.222, 7.51], [-10.356, 10.388, 7.523], [-2.098, 2.058, 7.529], [-6.201, 10.388, 7.533], [0.009, 2.052, 9.106], [-4.179, 6.216, 9.084], [-8.275, 10.399, 9.14], [-0.028, 6.229, 9.139], [-8.299, 6.206, 9.177], [-0.038, 4.114, 10.448], [-4.207, 4.186, 10.471], [-8.251, 8.326, 10.496], [-12.405, 8.319, 10.508], [-4.172, 8.23, 10.508], [2.056, 4.149, 11.8], [-2.142, 4.164, 11.868], [-10.275, 8.268, 11.931], [-2.098, 8.267, 11.908], [-6.216, 8.256, 11.964], [-10.237, 10.414, 13.203], [-2.491, 2.06, 13.152], [-5.555, 10.322, 13.245], [-6.827, 6.147, 13.254], [-1.99, 6.202, 13.32], [-0.104, 2.095, 14.096], [-0.182, 6.519, 15.182], [-4.109, 9.757, 15.495], [-3.4, 7.075, 15.507], [-5.474, 4.917, 15.528], [-6.836, 10.353, 15.602], [-2.645, 4.446, 15.611], [-8.875, 8.345, 15.643], [-6.126, 7.621, 15.576], [-9.502, 11.073, 15.662], [0.105, 3.855, 15.795], [-11.585, 8.849, 15.8], [-1.911, 1.368, 15.799], [-7.3, 8.781, 17.923], [-4.564, 8.116, 17.892], [-9.42, 6.722, 17.858], [-6.662, 6.034, 17.842], [-3.892, 5.386, 17.865], [-1.18, 4.675, 17.966], [1.693, 3.941, 17.99], [-1.812, 7.418, 17.792], [-3.246, 2.601, 17.833], [-0.377, 1.894, 17.99], [-10.037, 9.526, 17.936], [-8.023, 11.54, 18.017], [-7.786, 7.186, 20.18], [-5.062, 6.495, 20.159], [-5.707, 9.288, 20.17], [-2.985, 8.568, 20.145], [-4.405, 3.772, 20.158], [-1.633, 3.059, 20.164], [1.252, 2.363, 20.184], [-2.306, 5.84, 20.195], [0.442, 5.222, 20.108], [3.307, 4.469, 20.246], [-10.506, 7.868, 20.168], [-8.477, 9.956, 20.231]]}, "structure_relaxed_in_r2scan": {"lattice_angstrom": [[4.154, 4.154, 0.0], [-12.462, 8.308, 0.0], [-0.194, 0.29, 38.215]], "species": ["Al", "Al", "Al", "Al", "Al", "Al", "Al", "Al", "Al", "Al", "Al", "Al", "As", "Al", "Al", "Al", "Al", "Al", "Al", "Al", "As", "As", "As", "As", "As", "In", "In", "In", "In", "In", "As", "As", "As", "As", "As", "Ga", "Ga", "Ga", "Ga", "Ga", "As", "As", "As", "As", "As", "In", "In", "In", "In", "In", "As", "As", "As", "As", "As", "Ga", "Ga", "Ga", "Ga", "Ga", "As", "As", "As", "As", "As", "In", "In", "In", "In", "In", "As", "As", "As", "As", "As", "Ga", "Ga", "Ga", "Ga", "Ga", "As", "As", "As", "As", "As", "In", "In", "In", "In", "In", "As", "As", "As", "As", "As", "Ga", "Ga", "Ga", "Ga", "Ga", "As", "As", "As", "As", "As", "Al", "Al", "Al", "Al", "Al", "As", "Al", "Al", "Al", "Al", "Al", "Al", "Al", "Al", "Al", "Al", "Al", "Al", "Al", "Al", "Al", "Al", "Al", "Al", "Al", "Al", "Al", "Al", "Al", "Al", "Al", "Al", "Al", "Al", "Al", "Al", "Al", "Al", "Al", "Al", "Al", "Al"], "cartesian_positions_angstrom": [[0.378, 3.296, -15.917], [-5.865, 7.354, -15.848], [2.21, 5.308, -15.711], [-11.301, 8.754, -15.742], [-6.608, 10.147, -15.709], [-2.564, 3.869, -15.733], [-8.606, 8.02, -15.713], [-5.329, 4.504, -15.762], [-3.884, 9.338, -15.785], [-3.156, 6.574, -15.719], [-9.312, 10.807, -15.696], [-0.45, 5.95, -15.577], [-0.236, 1.766, -14.042], [-9.334, 6.407, -13.559], [-6.655, 6.204, -13.596], [-3.993, 4.951, -13.423], [-4.064, 7.787, -13.41], [-8.115, 9.112, -13.345], [0.017, 4.248, -13.349], [-8.281, 11.798, -13.163], [-6.06, 4.185, -12.011], [-6.109, 8.332, -11.928], [-2.061, 4.259, -11.972], [-10.285, 8.213, -11.932], [2.057, 4.087, -11.898], [-2.084, 2.104, -10.381], [-2.027, 6.261, -10.264], [-6.224, 6.196, -10.24], [2.01, 2.046, -10.259], [-6.18, 10.396, -10.163], [-4.12, 6.247, -8.665], [-8.338, 10.363, -8.671], [0.048, 6.25, -8.677], [-0.06, 2.059, -8.675], [-8.263, 6.22, -8.593], [-8.302, 8.316, -7.265], [-4.121, 4.162, -7.301], [-4.13, 8.29, -7.259], [-0.023, -0.013, -7.301], [0.006, 4.156, -7.321], [-10.399, 8.308, -5.932], [-6.199, 4.152, -5.923], [-6.22, 8.31, -5.917], [2.067, 4.149, -5.93], [-2.057, 4.157, -5.929], [-6.231, 10.385, -4.323], [-2.077, 6.231, -4.323], [-6.231, 6.231, -4.323], [-10.385, 10.385, -4.323], [-2.077, 2.077, -4.323], [-8.308, 6.231, -2.726], [0.0, 6.231, -2.726], [-4.154, 6.231, -2.726], [-8.308, 10.385, -2.726], [0.0, 2.077, -2.726], [-8.308, 8.308, -1.363], [-4.154, 4.154, -1.363], [-4.154, 8.308, -1.363], [0.0, 0.0, -1.363], [0.0, 4.154, -1.363], [-10.385, 8.308, 0.0], [-6.231, 4.154, 0.0], [-6.231, 8.308, 0.0], [2.077, 4.154, 0.0], [-2.077, 4.154, 0.0], [-6.231, 10.385, 1.597], [-2.077, 6.231, 1.597], [-6.231, 6.231, 1.597], [-10.385, 10.385, 1.597], [-2.077, 2.077, 1.597], [-8.308, 6.231, 3.195], [0.0, 6.231, 3.195], [-4.154, 6.231, 3.195], [-8.308, 10.385, 3.195], [0.0, 2.077, 3.195], [-8.308, 8.308, 4.557], [-4.154, 4.154, 4.557], [-4.154, 8.308, 4.557], [0.0, 0.0, 4.557], [0.0, 4.154, 4.557], [-10.382, 8.312, 5.922], [-6.236, 4.148, 5.912], [-6.237, 8.316, 5.922], [2.071, 4.156, 5.917], [-2.08, 4.14, 5.923], [-2.082, 6.224, 7.514], [-6.279, 6.225, 7.51], [-10.38, 10.395, 7.524], [-2.117, 2.064, 7.54], [-6.218, 10.395, 7.536], [-0.013, 2.064, 9.102], [-4.188, 6.226, 9.068], [-8.303, 10.422, 9.121], [-0.039, 6.233, 9.153], [-8.315, 6.215, 9.159], [-0.059, 4.112, 10.477], [-4.226, 4.205, 10.474], [-8.273, 8.345, 10.468], [-12.443, 8.338, 10.514], [-4.196, 8.239, 10.498], [2.03, 4.174, 11.833], [-2.177, 4.18, 11.88], [-10.304, 8.287, 11.885], [-2.131, 8.299, 11.891], [-6.253, 8.284, 11.926], [-10.242, 10.399, 13.203], [-2.571, 2.094, 13.202], [-5.584, 10.354, 13.218], [-6.868, 6.201, 13.229], [-1.991, 6.242, 13.303], [-0.132, 2.121, 14.054], [-0.32, 6.484, 15.31], [-4.107, 9.729, 15.481], [-3.432, 6.993, 15.492], [-5.497, 4.938, 15.482], [-6.833, 10.379, 15.599], [-2.643, 4.368, 15.602], [-8.893, 8.358, 15.575], [-6.146, 7.616, 15.544], [-9.493, 11.073, 15.669], [0.125, 3.811, 15.796], [-11.609, 8.901, 15.763], [-1.934, 1.434, 15.792], [-7.292, 8.761, 17.914], [-4.53, 8.117, 17.858], [-9.36, 6.71, 17.838], [-6.617, 6.016, 17.818], [-3.863, 5.362, 17.866], [-1.127, 4.697, 17.96], [1.726, 3.958, 18.015], [-1.799, 7.388, 17.764], [-3.193, 2.612, 17.882], [-0.334, 1.902, 17.99], [-9.992, 9.511, 17.919], [-7.968, 11.542, 17.996], [-7.744, 7.153, 20.166], [-5.029, 6.476, 20.127], [-5.662, 9.275, 20.152], [-2.943, 8.526, 20.12], [-4.363, 3.729, 20.174], [-1.59, 3.048, 20.194], [1.302, 2.334, 20.2], [-2.292, 5.818, 20.172], [0.492, 5.199, 20.173], [3.365, 4.468, 20.268], [-10.456, 7.845, 20.174], [-8.397, 9.94, 20.214]]}}, {"contact_face": "(111)", "contact_strains_percent": [1.9, -1.9], "area_angstrom2": 103.5, "formula": "Al73As55Ga24In24", "electron_barrier_eV": -0.06, "hole_barrier_eV": 0.58, "interface_energy_J_per_m2": 0.59, "k_mesh": [4, 2, 1], "largest_force_eV_per_angstrom": 0.047, "relaxation_settled": true, "thickest_mixed_layer_angstrom": 0.8, "contact_atoms": 73, "contact_atoms_over_3.6_angstrom_from_the_semiconductors": 57, "structure_from_the_learned_potential": {"lattice_angstrom": [[-8.308, 0.0, 0.0], [-4.154, -12.462, 0.0], [-1.475, -1.442, 38.092]], "species": ["Al", "Al", "Al", "Al", "Al", "Al", "Al", "Al", "Al", "Al", "Al", "Al", "Al", "Al", "Al", "As", "Al", "Al", "Al", "Al", "Al", "Al", "Al", "As", "As", "As", "As", "As", "As", "In", "In", "In", "In", "In", "In", "As", "As", "As", "As", "As", "As", "Ga", "Ga", "Ga", "Ga", "Ga", "Ga", "As", "As", "As", "As", "As", "As", "In", "In", "In", "In", "In", "In", "As", "As", "As", "As", "As", "As", "Ga", "Ga", "Ga", "Ga", "Ga", "Ga", "As", "As", "As", "As", "As", "As", "In", "In", "In", "In", "In", "In", "As", "As", "As", "As", "As", "As", "Ga", "Ga", "Ga", "Ga", "Ga", "Ga", "As", "As", "As", "As", "As", "As", "In", "In", "In", "In", "In", "In", "As", "As", "As", "As", "As", "As", "Ga", "Ga", "Ga", "Ga", "Ga", "Ga", "As", "As", "As", "As", "As", "As", "Al", "Al", "Al", "Al", "Al", "Al", "Al", "Al", "Al", "Al", "Al", "Al", "Al", "Al", "Al", "Al", "Al", "Al", "Al", "Al", "Al", "Al", "Al", "Al", "Al", "Al", "Al", "Al", "Al", "Al", "Al", "Al", "Al", "Al", "Al", "Al", "Al", "Al", "Al", "Al", "Al", "Al", "Al", "Al", "Al", "Al", "Al", "Al", "Al", "Al", "Al"], "cartesian_positions_angstrom": [[-12.412, -12.255, -15.85], [-6.816, -7.262, -15.757], [-5.579, -9.72, -15.749], [-10.888, -9.668, -15.713], [-9.616, -12.197, -15.694], [-9.603, -7.102, -15.658], [-6.91, -12.189, -15.682], [-8.373, -4.55, -15.713], [-4.059, -7.16, -15.569], [-6.881, -2.15, -15.656], [-5.532, -4.712, -15.61], [-2.801, -4.669, -15.611], [-4.138, -2.196, -15.623], [-8.237, -9.72, -15.517], [-1.379, -2.127, -15.625], [-4.086, -10.525, -13.937], [-7.243, -5.707, -13.661], [-8.279, -8.131, -13.333], [-4.165, -0.686, -13.314], [-4.144, -3.509, -13.287], [-8.414, -3.279, -13.301], [-4.13, -8.16, -13.137], [-8.332, -0.554, -13.139], [-2.092, -4.073, -11.97], [-2.157, -0.058, -11.929], [-6.183, -0.098, -11.92], [-6.245, -8.26, -11.834], [-10.311, -8.25, -11.863], [-6.238, -4.092, -11.962], [-10.345, -10.409, -10.332], [-2.137, -2.078, -10.238], [-10.344, -6.147, -10.297], [-6.233, -10.416, -10.303], [-6.219, -6.176, -10.211], [-6.242, -2.035, -10.154], [-4.13, -10.407, -8.727], [-8.299, -10.395, -8.685], [-4.108, -6.2, -8.677], [-8.359, -2.08, -8.645], [-8.309, -6.184, -8.652], [-4.157, -2.097, -8.598], [-8.301, -8.308, -7.309], [-8.31, -4.138, -7.261], [-4.138, -8.319, -7.332], [-4.149, -4.168, -7.251], [-4.157, 0.016, -7.274], [0.001, 0.013, -7.298], [-10.38, -8.31, -5.945], [-2.073, -4.156, -5.908], [-6.216, -8.309, -5.952], [-6.231, -4.157, -5.914], [-6.237, 0.004, -5.926], [-2.072, 0.005, -5.928], [-10.385, -10.385, -4.323], [-2.077, -6.231, -4.323], [-6.231, -10.385, -4.323], [-6.231, -6.231, -4.323], [-6.231, -2.077, -4.323], [-2.077, -2.077, -4.323], [-8.308, -10.385, -2.726], [-8.308, -6.231, -2.726], [-4.154, -10.385, -2.726], [-4.154, -6.231, -2.726], [-4.154, -2.077, -2.726], [-8.308, -2.077, -2.726], [-8.308, -8.308, -1.363], [-8.308, -4.154, -1.363], [-4.154, -8.308, -1.363], [-4.154, -4.154, -1.363], [-4.154, 0.0, -1.363], [0.0, 0.0, -1.363], [-10.385, -8.308, 0.0], [-2.077, -4.154, 0.0], [-6.231, -8.308, 0.0], [-6.231, -4.154, 0.0], [-6.231, 0.0, 0.0], [-2.077, 0.0, 0.0], [-10.385, -10.385, 1.597], [-2.077, -6.231, 1.597], [-6.231, -10.385, 1.597], [-6.231, -6.231, 1.597], [-6.231, -2.077, 1.597], [-2.077, -2.077, 1.597], [-8.308, -10.385, 3.195], [-8.308, -6.231, 3.195], [-4.154, -10.385, 3.195], [-4.154, -6.231, 3.195], [-4.154, -2.077, 3.195], [-8.308, -2.077, 3.195], [-8.308, -8.308, 4.557], [-8.308, -4.154, 4.557], [-4.154, -8.308, 4.557], [-4.154, -4.154, 4.557], [-4.154, 0.0, 4.557], [0.0, 0.0, 4.557], [-10.388, -8.326, 5.929], [-2.077, -4.16, 5.929], [-6.228, -8.326, 5.929], [-6.231, -4.16, 5.929], [-6.234, 0.008, 5.93], [-2.073, 0.007, 5.93], [-2.087, -2.074, 7.508], [-6.228, -2.072, 7.508], [-6.241, -6.247, 7.509], [-10.383, -6.247, 7.51], [-6.216, -10.39, 7.547], [-10.408, -10.389, 7.548], [-8.311, -10.388, 9.117], [-8.311, -2.012, 9.109], [-4.157, -2.133, 9.111], [-4.158, -6.321, 9.109], [-8.31, -6.195, 9.112], [-4.157, -10.392, 9.218], [-4.156, -0.034, 10.436], [-8.311, -8.285, 10.454], [-8.31, -4.077, 10.432], [-4.158, -4.259, 10.432], [-0.004, -0.011, 10.579], [-4.158, -8.316, 10.593], [-2.079, -4.168, 11.819], [-6.233, -4.171, 11.826], [-6.163, -0.041, 11.932], [-2.15, -0.041, 11.933], [-10.32, -8.299, 11.95], [-6.302, -8.298, 11.951], [-9.729, -10.411, 13.161], [-6.901, -10.411, 13.159], [-5.583, -2.166, 13.151], [-2.734, -2.168, 13.151], [-6.904, -6.165, 13.168], [-9.73, -6.161, 13.167], [-8.318, -5.291, 15.366], [-4.166, -2.818, 15.375], [-8.317, -10.26, 15.433], [-2.81, -5.306, 15.414], [-5.53, -5.3, 15.421], [-6.96, -2.805, 15.414], [-1.377, -2.819, 15.408], [-11.118, -10.253, 15.457], [-5.526, -10.257, 15.459], [-5.569, -0.288, 15.449], [-2.775, -0.289, 15.461], [-8.33, -0.289, 15.554], [-9.71, -7.809, 15.501], [-4.166, -7.785, 15.573], [-6.925, -7.807, 15.506], [-5.572, -1.951, 17.741], [-8.343, -1.954, 17.779], [-6.96, -4.44, 17.737], [-2.81, -1.966, 17.719], [-9.729, -4.452, 17.728], [-8.334, -6.902, 17.773], [-4.203, -4.438, 17.798], [-2.79, -6.905, 17.814], [-9.723, -9.424, 17.794], [-5.577, -6.903, 17.827], [-4.183, -9.407, 17.869], [-11.095, -11.884, 17.799], [-6.939, -9.427, 17.798], [-5.569, -11.881, 17.833], [-8.335, -11.914, 17.76], [-6.961, -2.8, 20.068], [-1.429, -2.845, 20.018], [-8.342, -5.285, 20.127], [-4.196, -2.788, 20.092], [-2.836, -5.261, 20.081], [-9.714, -7.759, 20.118], [-5.587, -5.279, 20.139], [-4.184, -7.772, 20.143], [-11.057, -10.25, 20.116], [-6.946, -7.772, 20.124], [-5.56, -10.239, 20.187], [-8.331, -0.279, 20.096], [-8.35, -10.297, 20.044], [-2.807, -0.317, 20.061], [-5.573, -0.322, 20.102]]}, "structure_relaxed_in_r2scan": {"lattice_angstrom": [[-8.308, 0.0, 0.0], [-4.154, -12.462, 0.0], [-1.472, -1.34, 38.144]], "species": ["Al", "Al", "Al", "Al", "Al", "Al", "Al", "Al", "Al", "Al", "Al", "Al", "Al", "Al", "Al", "As", "Al", "Al", "Al", "Al", "Al", "Al", "Al", "As", "As", "As", "As", "As", "As", "In", "In", "In", "In", "In", "In", "As", "As", "As", "As", "As", "As", "Ga", "Ga", "Ga", "Ga", "Ga", "Ga", "As", "As", "As", "As", "As", "As", "In", "In", "In", "In", "In", "In", "As", "As", "As", "As", "As", "As", "Ga", "Ga", "Ga", "Ga", "Ga", "Ga", "As", "As", "As", "As", "As", "As", "In", "In", "In", "In", "In", "In", "As", "As", "As", "As", "As", "As", "Ga", "Ga", "Ga", "Ga", "Ga", "Ga", "As", "As", "As", "As", "As", "As", "In", "In", "In", "In", "In", "In", "As", "As", "As", "As", "As", "As", "Ga", "Ga", "Ga", "Ga", "Ga", "Ga", "As", "As", "As", "As", "As", "As", "Al", "Al", "Al", "Al", "Al", "Al", "Al", "Al", "Al", "Al", "Al", "Al", "Al", "Al", "Al", "Al", "Al", "Al", "Al", "Al", "Al", "Al", "Al", "Al", "Al", "Al", "Al", "Al", "Al", "Al", "Al", "Al", "Al", "Al", "Al", "Al", "Al", "Al", "Al", "Al", "Al", "Al", "Al", "Al", "Al", "Al", "Al", "Al", "Al", "Al", "Al"], "cartesian_positions_angstrom": [[-12.417, -12.252, -15.857], [-6.836, -7.246, -15.768], [-5.571, -9.693, -15.747], [-10.914, -9.676, -15.713], [-9.624, -12.17, -15.713], [-9.597, -7.105, -15.648], [-6.915, -12.175, -15.711], [-8.344, -4.558, -15.741], [-4.063, -7.161, -15.602], [-6.9, -2.158, -15.618], [-5.512, -4.724, -15.601], [-2.78, -4.648, -15.651], [-4.158, -2.207, -15.635], [-8.257, -9.732, -15.506], [-1.384, -2.147, -15.661], [-4.109, -10.532, -13.923], [-7.311, -5.705, -13.648], [-8.24, -8.169, -13.309], [-4.139, -0.676, -13.324], [-4.203, -3.55, -13.303], [-8.436, -3.282, -13.328], [-4.094, -8.167, -13.148], [-8.299, -0.556, -13.156], [-2.12, -4.077, -11.977], [-2.129, -0.069, -11.924], [-6.159, -0.093, -11.921], [-6.206, -8.265, -11.824], [-10.289, -8.26, -11.854], [-6.261, -4.088, -11.918], [-10.344, -10.414, -10.331], [-2.144, -2.085, -10.246], [-10.339, -6.152, -10.311], [-6.22, -10.431, -10.305], [-6.204, -6.188, -10.21], [-6.256, -2.03, -10.162], [-4.124, -10.407, -8.712], [-8.293, -10.396, -8.682], [-4.096, -6.205, -8.668], [-8.367, -2.076, -8.634], [-8.305, -6.19, -8.653], [-4.167, -2.092, -8.598], [-8.3, -8.309, -7.315], [-8.309, -4.141, -7.268], [-4.135, -8.321, -7.332], [-4.15, -4.166, -7.259], [-4.158, 0.015, -7.28], [-0.003, 0.013, -7.295], [-10.377, -8.309, -5.938], [-2.074, -4.155, -5.906], [-6.216, -8.307, -5.947], [-6.232, -4.156, -5.912], [-6.238, 0.003, -5.922], [-2.077, 0.006, -5.922], [-10.385, -10.385, -4.323], [-2.077, -6.231, -4.323], [-6.231, -10.385, -4.323], [-6.231, -6.231, -4.323], [-6.231, -2.077, -4.323], [-2.077, -2.077, -4.323], [-8.308, -10.385, -2.726], [-8.308, -6.231, -2.726], [-4.154, -10.385, -2.726], [-4.154, -6.231, -2.726], [-4.154, -2.077, -2.726], [-8.308, -2.077, -2.726], [-8.308, -8.308, -1.363], [-8.308, -4.154, -1.363], [-4.154, -8.308, -1.363], [-4.154, -4.154, -1.363], [-4.154, 0.0, -1.363], [0.0, 0.0, -1.363], [-10.385, -8.308, 0.0], [-2.077, -4.154, 0.0], [-6.231, -8.308, 0.0], [-6.231, -4.154, 0.0], [-6.231, 0.0, 0.0], [-2.077, 0.0, 0.0], [-10.385, -10.385, 1.597], [-2.077, -6.231, 1.597], [-6.231, -10.385, 1.597], [-6.231, -6.231, 1.597], [-6.231, -2.077, 1.597], [-2.077, -2.077, 1.597], [-8.308, -10.385, 3.195], [-8.308, -6.231, 3.195], [-4.154, -10.385, 3.195], [-4.154, -6.231, 3.195], [-4.154, -2.077, 3.195], [-8.308, -2.077, 3.195], [-8.308, -8.308, 4.557], [-8.308, -4.154, 4.557], [-4.154, -8.308, 4.557], [-4.154, -4.154, 4.557], [-4.154, 0.0, 4.557], [0.0, 0.0, 4.557], [-10.388, -8.324, 5.919], [-2.077, -4.164, 5.917], [-6.229, -8.324, 5.92], [-6.231, -4.164, 5.918], [-6.234, 0.003, 5.921], [-2.074, 0.006, 5.92], [-2.084, -2.079, 7.503], [-6.226, -2.081, 7.508], [-6.238, -6.248, 7.515], [-10.378, -6.248, 7.512], [-6.21, -10.391, 7.541], [-10.408, -10.392, 7.54], [-8.309, -10.397, 9.092], [-8.312, -2.019, 9.092], [-4.152, -2.155, 9.095], [-4.152, -6.328, 9.103], [-8.309, -6.192, 9.108], [-4.154, -10.395, 9.197], [-4.156, -0.05, 10.403], [-8.3, -8.296, 10.429], [-8.306, -4.072, 10.444], [-4.15, -4.272, 10.441], [-0.004, -0.016, 10.558], [-4.152, -8.326, 10.586], [-2.075, -4.176, 11.836], [-6.227, -4.167, 11.821], [-6.162, -0.046, 11.88], [-2.151, -0.045, 11.888], [-10.303, -8.306, 11.921], [-6.304, -8.304, 11.922], [-9.708, -10.432, 13.14], [-6.91, -10.426, 13.147], [-5.575, -2.146, 13.142], [-2.741, -2.146, 13.14], [-6.874, -6.175, 13.173], [-9.71, -6.188, 13.17], [-8.296, -5.275, 15.364], [-4.154, -2.813, 15.373], [-8.312, -10.267, 15.436], [-2.788, -5.319, 15.43], [-5.508, -5.337, 15.437], [-6.94, -2.798, 15.427], [-1.376, -2.809, 15.425], [-11.118, -10.27, 15.454], [-5.519, -10.275, 15.46], [-5.57, -0.302, 15.47], [-2.756, -0.299, 15.467], [-8.318, -0.27, 15.555], [-9.711, -7.831, 15.493], [-4.165, -7.815, 15.52], [-6.929, -7.838, 15.482], [-5.569, -1.938, 17.78], [-8.345, -1.945, 17.82], [-6.949, -4.444, 17.787], [-2.813, -1.948, 17.759], [-9.723, -4.448, 17.771], [-8.322, -6.928, 17.782], [-4.195, -4.428, 17.806], [-2.791, -6.924, 17.81], [-9.718, -9.418, 17.816], [-5.552, -6.91, 17.828], [-4.173, -9.396, 17.882], [-11.1, -11.874, 17.831], [-6.939, -9.41, 17.807], [-5.564, -11.886, 17.856], [-8.333, -11.895, 17.787], [-6.981, -2.786, 20.1], [-1.442, -2.802, 20.06], [-8.35, -5.261, 20.142], [-4.228, -2.766, 20.102], [-2.844, -5.245, 20.07], [-9.727, -7.75, 20.121], [-5.599, -5.255, 20.171], [-4.183, -7.746, 20.145], [-11.065, -10.227, 20.135], [-6.95, -7.753, 20.122], [-5.56, -10.216, 20.212], [-8.335, -0.26, 20.127], [-8.351, -10.244, 20.087], [-2.831, -0.286, 20.093], [-5.588, -0.288, 20.119]]}}], "notes_on_the_results": {"notes": ["in cells 1, 2, 3 and 4 the two interfaces together are rich in the semiconductor's anions, as the search could choose among a face's endings and add atoms; a real contact with fewer to draw on could have another barrier", "at electron barriers under 0.17 eV the Fermi level is inside r²SCAN's own conduction band, whose electrons may hold the barrier up", "the search could add or remove atoms at the chemical potentials given, as if from a reservoir, and the interface energy includes what that gained; had the two crystals been their only source, with pure elements left over or the alloy's proportions shifted, the same cells would give 0.79 J/m², or less if those elements reacted in turn", "along (001) this ordered alloy is a stack of pure planes, and the search tried only three of each face's four endings, so which parent compound's layer meets the contact, and a surplus of up to a plane, may come from that limit or from only a slight preference", "the calculated gap is 0.2 to 0.4 eV narrower than the measured one"]}, "run_times": ["structure search with the learned potential PET-MAD, 7 runs (119 to 176 atoms): 362 to 530 s each on 16 vCPUs (Intel Xeon).", "r²SCAN relaxation in our DFT code, 4 runs (119 to 176 atoms): 120 to 223 s each on 16 vCPUs (AMD EPYC, Intel Xeon).", "r²SCAN single point in our DFT code (123 atoms): 871 s on 16 vCPUs (Intel Xeon).", "r²SCAN single point in our DFT code, 3 runs (119 to 176 atoms): 190 to 229 s each on 16 vCPUs (AMD EPYC, Intel Xeon)."]}